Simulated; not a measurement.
{"formula": "TlGaSe2", "space_group": "C2/c", "property": "an insulator's quasiparticle gap, with spin–orbit coupling", "method": {"name": "G₀W₀ with spin–orbit coupling, starting from the crystal as relaxed in r²SCAN+rVV10", "program": "dft", "run_in": "G₀W₀ with spin–orbit coupling", "as_run": ["G₀W₀ from r²SCAN, by the DFT code, on the structure that r²SCAN+rVV10 relaxed in the DFT code, with the screening's full dependence on frequency and without phonons. Each band edge is then moved as spin–orbit coupling moves it in r²SCAN."], "by_quantity": ["band gap, least direct gap: G₀W₀ from r²SCAN, plus r²SCAN's shift by spin–orbit coupling"], "in_general": "One step of many-body perturbation theory corrects the band edges, usually r²SCAN's. With elements beyond Ni, each then moves as spin–orbit coupling moves it in r²SCAN. Excitons and phonons are left out. On 23 heavy-atom crystals it missed measured gaps by 0.2 eV on average and 0.9 at worst, mostly too wide. Beyond those, CsF's was 0.8 too narrow. Copper's filled d levels make gaps about 1 eV too narrow, probably partly because our basis is incomplete. The DFT code calculates the quasiparticle levels, and r²SCAN's with and without the coupling. Our own scripts extrapolate the first in plane waves and k-points, interpolate them onto the crystal's denser bands, and add the coupling's effect.", "caveats": ["No parameter was fitted to measurement, but r²SCAN is G₀W₀'s usual start here because it came nearest to measured gaps in tests, which may have included this crystal."]}, "notes": ["G₀W₀ from r²SCAN, by the DFT code, on the structure that r²SCAN+rVV10 relaxed in the DFT code, with the screening's full dependence on frequency and without phonons. Each band edge is then moved as spin–orbit coupling moves it in r²SCAN."], "caution": "Some of these results are doubtful; see the notes after them.", "structure": {"cell": {"a": 10.753, "b": 10.746, "c": 15.628, "beta": 100.84}, "sites": [["Tl", "8f", 0.0471, 0.2002, 0.391], ["Tl", "8f", 0.2165, 0.4426, 0.119], ["Ga", "8f", 0.0999, 0.1839, 0.6622], ["Ga", "8f", 0.1475, 0.4311, 0.8405], ["Se", "4e", 0, 0.4337, 0.25], ["Se", "4e", 0, 0.9546, 0.25], ["Se", "8f", 0.0499, 0.306, 0.9361], ["Se", "8f", 0.2045, 0.0632, 0.5667], ["Se", "8f", 0.2391, 0.1936, 0.2469]], "relaxed_in": "r²SCAN+rVV10", "starting_structure": "a measured one from the Crystallography Open Database"}, "values": {"band_gap_by_G₀W₀_plus_r²SCAN's_shift_by_spin–orbit_coupling_in_eV": 2.05, "least_direct_gap_by_G₀W₀_plus_r²SCAN's_shift_by_spin–orbit_coupling_in_eV": 2.16, "excess_of_the_least_direct_gap_over_the_band_gap_by_G₀W₀_plus_r²SCAN's_shift_by_spin–orbit_coupling_in_eV": 0.1}, "notes_on_the_results": {"notes": ["Band gap in G₀W₀, with spin–orbit coupling: 2.05 eV, indirect, from Γ to a point near k = (0, 0.33, 0). At their nearest, the two edges' k-points lie 0.19 Å⁻¹ apart. The least direct gap is 2.16 eV, at a point near k = (0, 0.16, 0). Here k is in the reciprocal axes of the conventional cell. Without the coupling the band gap is 2.29 eV. The steps and the error that follow are of that gap.", "In r²SCAN without rVV10, G₀W₀'s two edge states lie 1.57 eV apart. With bare exact exchange in place of r²SCAN's exchange and correlation they would lie 6.6 eV apart, so screening takes back 4.3 eV. The quasiparticles' weights Z are 0.78 at the top and 0.80 at the bottom.", "Convergence: 9 k-points, with the screening and the empty bands cut off at 100 eV, give an unconverged 2.08 eV. Extrapolating the mesh, from 4 and 9 points, changes that by +0.04 eV. Extrapolating the basis, by runs with harder PAW files and cutoffs of up to 260 eV on a coarser mesh, and by a remainder that is fitted to higher cutoffs in small cells, changes it by +0.18 eV. An edge lies between the mesh's points, where the correction is interpolated. The numerical error is about ±0.08 eV, mostly from the basis."], "on_the_method": {"caveats": ["An edge lies between the mesh's points, where the correction is interpolated. The numerical error is about ±0.08 eV, mostly from the basis."], "uncertainty_of_the_calculation": {"band gap": "0.08 eV"}}}, "run_times": {"this_calculation": ["G₀W₀@r²SCAN quasiparticle energies with their ground state, 2 runs (32 atoms): 50 s (1 k-point, 2,463 bands, 105 eV screening cutoff) and 4.5 min (4 k-points, 2,246 bands, 100 eV screening cutoff) on 16 vCPUs.", "G₀W₀@r²SCAN quasiparticle energies with their ground state, 3 runs (32 atoms): from 85 s (1 k-point, 4,564 bands, 165 eV screening cutoff) to 6.0 min (1 k-point, 8,738 bands, 260 eV screening cutoff) on 60 vCPUs (AMD EPYC), summing to 9.2 min.", "G₀W₀@r²SCAN quasiparticle energies with their ground state (32 atoms, 1 k-point, 2,246 bands, 100 eV screening cutoff): 48 s on 4 vCPUs (AMD EPYC).", "r²SCAN+rVV10 single point with band energies, 2 runs (32 atoms, 16 k-points): 10 s (bands at 3 k-points) and 10 s (bands at 2 k-points) on 16 vCPUs (AMD EPYC).", "r²SCAN single point (32 atoms, 16 k-points): 21 s on 4 vCPUs (AMD EPYC).", "r²SCAN single point (32 atoms, 48 k-points): 58 s on 16 vCPUs (Intel Xeon).", "r²SCAN single point with band energies, 5 runs (32 atoms, 16 k-points): from 14 s (bands at 9 k-points) to 56 s (bands at 52 k-points) on 16 vCPUs (AMD EPYC), summing to 2.4 min.", "r²SCAN+SOC single point with band energies (32 atoms, 16 k-points, with a search for the band edges over many further k-points): 85 s on 16 vCPUs (AMD EPYC).", "Together these used 12 vCPU-hours."]}}